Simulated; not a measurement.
{"formula": "Sc5Hf2Zr4", "space_group": "C2/m", "property": "relaxed structure and formation energy", "method": {"name": "r²SCAN", "program": "dft", "known_error": "On alloys and other crystals with few anions or none in our tests, it missed measured formation enthalpies by 0.05 eV per atom and volumes by 1.5% on average. Its competing phases and elements may have used any of our builds. Put on one zero, their energies agreed within 0.13 meV per atom in nine of ten, but about one magnetic run in fifty ended in another state."}, "notes": ["A learned potential took the relaxation's first steps, and DFT finished it. No distortion of lower symmetry was looked for, except any that an order of spins or orbitals brings, so the crystal may be unstable against one.", "The values with spin–orbit coupling rest on a further run, with no atom moved. All the others leave it out.", "The hull is built from a list of measured and predicted phases of these elements, in the same method. Most of those were relaxed by a learned potential and then loosely by DFT, which in a few left the potential's cell as it was.", "In our tests the cohesive energies of 22 transition metals missed by 0.4 eV per atom on average, and a compound carries its elements' errors in proportion.", "The states at the Fermi level are averaged over about 0.1 eV.", "A label such as Sc1 counts that element's sites, in the structure's order.", "The formation energy is relative to hcp Sc (ferromagnetic in r²SCAN, unlike the real metal; the moments lower that metal by about 40 meV per Sc atom), hcp Hf and ω-Zr (lower in r²SCAN than its usual form).", "Our list of phases has no other structure of this formula, so none was compared."], "structure": {"cell": {"a": 15.349, "b": 3.192, "c": 12.564, "beta": 123.16}, "sites": [["Sc", "2a", 0, 0, 0], ["Sc", "4i", 0.0482, 0, 0.6369], ["Sc", "4i", 0.0899, 0, 0.2775], ["Hf", "4i", 0.2795, 0, 0.8131], ["Zr", "4i", 0.3215, 0, 0.4535], ["Zr", "4i", 0.3558, 0, 0.0977]], "relaxed_in": "r²SCAN", "before_relaxation": {"source": "a calculated one from the Alexandria database", "space_group": "C2/m", "cell": {"a": 15.29, "b": 3.177, "c": 12.533, "beta": 122.95}, "sites": [["Sc", "2a", 0, 0, 0], ["Sc", "4i", 0.0494, 0, 0.6371], ["Sc", "4i", 0.0894, 0, 0.2769], ["Hf", "4i", 0.2808, 0, 0.8132], ["Zr", "4i", 0.3221, 0, 0.4561], ["Zr", "4i", 0.3566, 0, 0.0979]]}}, "values": {"formation_energy_eV_per_atom": 0.06, "energy_above_hull_meV_per_atom": 76, "cohesive_energy_eV_per_atom": 5.0, "band_gap_eV": 0.0, "states_at_fermi_level_per_eV_per_atom": 1.22, "unenhanced_sommerfeld_coefficient_mJ_per_K2_per_mol_of_atoms": 2.87, "density_g_per_cm3": 6.1, "volume_Å3_per_atom": 23.42, "magnetic_order": "none", "formation_energy_with_spin_orbit_eV_per_atom": 0.058, "band_gap_with_spin_orbit_eV": 0.0, "states_at_fermi_level_with_spin_orbit_per_eV_per_atom": 1.23, "dimensions_of_bonding": 3, "is_polar": false, "nearest_neighbours_Å": {"Sc–Sc": 2.85, "Sc–Hf": 2.98, "Sc–Zr": 2.99, "Hf–Zr": 3.09}, "neighbours": {"Sc1": "4 Sc (2 at 2.97 and 2 at 3.19 Å), 4 Hf at 3.29 Å and 4 Zr at 3.45 Å [cuboctahedron]", "Sc2": "4 Sc (1 at 2.85, 1 at 2.91 and 2 at 3.19 Å), 1 Hf at 2.98 Å and 6 Zr (2 at 3.21, 2 at 3.24 and 2 at 3.35 Å)", "Sc3": "4 Sc (1 at 2.85, 1 at 2.97 and 2 at 3.19 Å), 5 Zr (1 at 2.99, 2 at 3.29 and 2 at 3.42 Å) and 2 Hf at 3.22 Å", "Hf": "5 Sc (1 at 2.98, 2 at 3.22 and 2 at 3.29 Å), 5 Zr (1 at 3.09, 2 at 3.24 and 2 at 3.27 Å) and 2 Hf at 3.19 Å [anticuboctahedron]", "Zr1": "7 Sc at 2.99 to 3.35 Å, 4 Zr (2 at 3.19 and 2 at 3.40 Å) and 2 Hf at 3.24 Å", "Zr2": "3 Hf (1 at 3.09 and 2 at 3.27 Å), 4 Zr (2 at 3.19 and 2 at 3.22 Å) and 6 Sc (2 at 3.24, 2 at 3.42 and 2 at 3.45 Å)"}, "lowest_mixture_of_other_formulas": [{"formula": "HfZr2", "space_group": "P6/mmm", "share_of_atoms": 0.545, "formation_energy_eV_per_atom": -0.03, "structure_is_from": "OQMD"}, {"formula": "Sc", "share_of_atoms": 0.455}], "energy_above_that_mixture_meV_per_atom": 76}, "notes_on_the_results": {"notes": ["No lower state came from starting with parallel or opposed spins."]}, "run_times": {"relaxation_and_ground_state": ["The learned potential PET-MAD, first guess at the structure, which DFT may not use (11 atoms): 11 s on 4 vCPUs (AMD EPYC).", "r²SCAN single point, 2 runs (11 atoms): 15 s (144 k-points, light settings) and 35 s (48 k-points, spin-polarised) on 4 vCPUs (AMD EPYC).", "r²SCAN single point, 12 runs (11 atoms): from 9 s to 18 s (both of those: 144 k-points, spin-polarised, light settings) on 16 vCPUs (AMD EPYC), summing to 2.7 min.", "r²SCAN relaxation (11 atoms, 144 k-points, 5 steps): 20 s on 16 vCPUs (AMD EPYC).", "r²SCAN single point with band energies (11 atoms, 225 k-points, bands at 261 k-points): 39 s on 16 vCPUs (Intel Xeon).", "r²SCAN single point with density of states (11 atoms, 108 k-points, 864-point k-mesh for the density of states): 12 s on 16 vCPUs (Intel Xeon).", "r²SCAN+SOC single point with density of states (11 atoms, 108 k-points, 864-point k-mesh for the density of states): 69 s on 16 vCPUs (AMD EPYC).", "Together these used 84 vCPU-minutes."]}}